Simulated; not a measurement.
{"formula": "ZnAl2O4", "space_group": "Fd-3m", "property": "the elastic constants, and the bulk, shear and Young's moduli, in HSE06", "method": {"name": "small strains in HSE06, starting from the crystal as relaxed in HSE06", "program": "dft", "run_in": "HSE06", "as_run": ["The DFT code strained the relaxed crystal in HSE06. Its stresses are corrected for a coarse k-mesh by runs of r²SCAN."], "in_general": "The crystal is relaxed in HSE06, with D3 dispersion if its ground state is in HSE06+D3 or has layers, chains or molecules, and strained slightly along each independent direction, in its magnetic order. Each cell's atoms are relaxed on a coarse k-mesh, and r²SCAN's change of stress on a fine one corrects for that, except in magnetic, correlated or nearly gapless insulators. The moduli are Hill's means at 0 K. The DFT code relaxes the crystal and each strained cell's atoms, and gives the stresses. Our own scripts combine them and fit the constants."}, "notes": ["The DFT code strained the relaxed crystal in HSE06. Its stresses are corrected for a coarse k-mesh by runs of r²SCAN."], "structure": {"origin_choice": 2, "cell": {"a": 8.081}, "sites": [["Zn", "8a", 0.125, 0.125, 0.125], ["Al", "16d", 0.5, 0.5, 0.5], ["O", "32e", 0.2643, 0.2643, 0.2643]], "relaxed_in": "HSE06", "starting_structure": "a measured one from the Crystallography Open Database"}, "values": {"bulk_modulus_in_HSE06_in_GPa": 211, "shear_modulus_in_HSE06_in_GPa": 111, "Young's_modulus_in_HSE06_in_GPa": 283}, "notes_on_the_results": {"notes": ["Elastic constants in GPa (atoms relaxed under strains of about 1%): C₁₁ = 305, C₁₂ = 165, C₄₄ = 151.", "A polycrystal, by Hill's mean: bulk modulus 211 GPa, shear modulus 111 GPa, Young's modulus 283 GPa, Poisson's ratio 0.28.", "Held at the hybrid's lattice and not its own, and with its atoms relaxed, r²SCAN gives a bulk modulus of 212 GPa and a shear modulus of 110 GPa."]}, "run_times": {"this_calculation": ["r²SCAN relaxation in a fixed cell for the elastic constants, 3 runs (14 atoms, 5×5×5 k-mesh): from 6 s (3 steps) to 42 s (6 steps) on 4 vCPUs (AMD EPYC), summing to 86 s.", "HSE06 relaxation in a fixed cell for the elastic constants, 2 runs (14 atoms, 3×3×3 k-mesh, 3 steps): 31 to 49 s each on 16 vCPUs (AMD EPYC).", "r²SCAN single point for the elastic constants, 4 runs (14 atoms): from 4 s (5×5×5 k-mesh) to 5 s (3×3×3 k-mesh) on 4 vCPUs (AMD EPYC), summing to 18 s.", "Together these used 28 vCPU-minutes."]}}